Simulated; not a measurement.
{"formula": "Li4CrNbTe2O12", "space_group": "P1", "property": "magnetic ground state among collinear orders", "method": {"name": "r²SCAN", "program": "dft", "known_error": "On insulators without a U in our tests, it told rightly whether a magnet has a net moment or is an antiferromagnet in 124 of 135, missed measured ordered moments by 0.4 μB on average, and gave an order to 9 of 22 that really have none. Its competing phases and elements may have used any of our builds. Put on one zero, their energies agreed within 0.13 meV per atom in nine of ten, but about one magnetic run in fifty ended in another state."}, "notes": ["The moments are spins alone, and a site's is that within a sphere whose radius is about 0.4 of its atom's shortest bond.", "The values with spin–orbit coupling rest on a further run, with no atom moved and the spins started along c. All the others leave it out."], "caution": "Some of these results are doubtful; see the notes after them.", "structure": {"cell": {"a": 5.073, "b": 5.37, "c": 7.39, "alpha": 94.4, "beta": 90.07, "gamma": 90.01}, "sites": [["Li", "1a", 0, 0, 0], ["Li", "1a", 0.0034, 0.0243, 0.4628], ["Li", "1a", 0.4983, 0.5445, 0.9913], ["Li", "1a", 0.5042, 0.66, 0.4049], ["Cr", "1a", 0.0032, 0.5901, 0.1933], ["Nb", "1a", 0.5019, 0.1033, 0.7002], ["Te", "1a", 0.0016, 0.5952, 0.6918], ["Te", "1a", 0.5056, 0.1048, 0.1968], ["O", "1a", 0.1271, 0.616, 0.9341], ["O", "1a", 0.18, 0.2875, 0.6265], ["O", "1a", 0.1995, 0.9177, 0.2508], ["O", "1a", 0.3043, 0.7911, 0.6242], ["O", "1a", 0.3304, 0.4159, 0.2466], ["O", "1a", 0.3733, 0.1093, 0.9462], ["O", "1a", 0.6275, 0.0956, 0.4434], ["O", "1a", 0.6856, 0.4227, 0.757], ["O", "1a", 0.6908, 0.8005, 0.1311], ["O", "1a", 0.8056, 0.2848, 0.1225], ["O", "1a", 0.8196, 0.9133, 0.7519], ["O", "1a", 0.8769, 0.6165, 0.4505]], "relaxed_in": "r²SCAN", "starting_structure": "a calculated one from the Alexandria database"}, "values": {"magnetic_order": "ferromagnetic", "kind_of_order_is_decided_in_this_method": false, "net_moment_μB_per_formula_unit": 3.0, "magnetisation_T": 0.17, "site_moments_μB": {"Cr": 2.38}, "with_spin_orbit": {"sizes_of_spin_moments_μB": {"Cr": 2.38}, "net_spin_moment_μB_per_formula_unit": 3.0}, "without_it_on_the_same_k_points": {"sizes_of_spin_moments_μB": {"Cr": 2.38}, "net_spin_moment_μB_per_formula_unit": 3.0}, "list_of_orders": [{"order": "spins opposed in none of the Cr–Cr pairs at 5.07 Å, none at 5.37 Å and 1/3 at 7.39 Å", "energy_meV_per_magnetic_atom": -0.1}, {"order": "parallel spins", "energy_meV_per_magnetic_atom": 0}, {"order": "spins opposed in all of the Cr–Cr pairs at 5.07 Å, none at 5.37 Å and 2/3 at 7.39 Å", "energy_meV_per_magnetic_atom": 0.5}, {"order": "spins opposed in all of the Cr–Cr pairs at 5.07 Å, none at 5.37 Å and all at 7.39 Å", "energy_meV_per_magnetic_atom": 0.5}]}, "ground_state": {"method": "r²SCAN", "program": "dft", "energy_above_hull_meV_per_atom": 24}, "notes_on_the_results": {"notes": ["By their coarse meshes of k-points, the list's energies can be several meV off.", "The magnetic order is undecided, since the lowest states are too close to rank with confidence. One of them has opposed spins and no net moment, and the values are for another.", "No state is clearly lower than this one, of those found from ten collinear starts. The list's distances and energies, per Cr, are from rougher runs with fewer k-points, on the structure relaxed from parallel spins. With the full k-points, and relaxed only where that promised a gain, the best other state lies 0.1 meV per Cr lower. That is so slight that parallel spins are shown by convention. In the rougher runs, an opposed order at +2.5 meV per Cr has a gap in r²SCAN that is 0.20 eV wider than parallel spins'. The list leaves out further states, from +1.0 up.", "Without a U, the gap in r²SCAN of a compound with moments on an open d shell can be several times too narrow."]}}